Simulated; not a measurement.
{"formula": "CuAu2Zn6", "space_group": "C2/m", "property": "Mössbauer parameters", "of": {"nucleus": "197Au"}, "method": {"name": "r²SCAN", "program": "dft", "known_error": "Those of linear gold(I) were 11 to 38% too small, and those of square-planar gold(III) up to 1.9 mm/s off, most of all where the measured one is near zero."}, "notes": ["Spin–orbit coupling is left out, which can move the gradients at and beside Au. In our tests it moved some heavy elements' by next to nothing, and Bi's in Bi₂Se₃ by over half.", "The line was fitted to shifts from −1.47 to +2.45 mm/s, so one outside that range may be further off."], "values": {"sites": {"Au": {"isomer_shift_mm_per_s": null, "quadrupole_splitting_mm_per_s": 0.36, "Vzz_1e21_V_per_m2": 3.31, "asymmetry": 0.28, "Vzz_axis": "along b"}}}, "structure": {"cell": {"a": 8.573, "b": 3.837, "c": 8.238, "beta": 107.21}, "sites": [["Cu", "2a", 0, 0, 0], ["Au", "4i", 0.3262, 0, 0.7766], ["Zn", "4i", 0.0029, 0, 0.331], ["Zn", "4i", 0.338, 0, 0.1049], ["Zn", "4i", 0.339, 0, 0.4468]], "relaxed_in": "r²SCAN", "starting_structure": "a calculated one from the Alexandria database"}, "ground_state": {"method": "r²SCAN", "program": "dft", "energy_above_hull_meV_per_atom": 39, "magnetic_order": "none"}, "notes_on_the_results": {"notes": ["The parameters are for atoms at rest. Velocities are for the γ ray of 77.3 keV. The splitting has the sign of eQVzz, for the ground level's tabulated quadrupole moment Q of +547 mb (Stone, IAEA, INDC(NDS)-0833, 2021).", "At Au the isomer shift comes out as +2.52 mm/s.", "At Au, a coarser mesh of k-points changes the quadrupole splitting by 0.04 mm/s.", "By Löwdin's projections in the DFT code, Au's d orbitals hold 9.75 electrons, and dxy + dx²−y² − (dxz + dyz)/2 − dz² is 0.00, with z along the axis of Vzz. These counts move charge from anions to cations, so they compare only between sites with like neighbours, and to about 0.03 electron. A positive imbalance makes Vzz more positive, but uneven p orbitals, which aren't counted, often outweigh it.", "The isomer shift is against a source in Pt, from the density at the nucleus by a straight line that is fitted to the measured shifts of 12 sites. It misses those by nearly a fifth of their range, so the shift isn't given as a value."]}, "run_times": {"this_property": ["r²SCAN single point with electric field gradients (9 atoms, 3,456 k-points): 71 s on 16 vCPUs (Intel Xeon).", "r²SCAN single point with electric field gradients on a coarser k-mesh as a check (9 atoms, 1,600 k-points): 62 s on 4 vCPUs (Intel Xeon).", "r²SCAN single point (9 atoms, 675 k-points): 20 s on 16 vCPUs (AMD EPYC).", "Together these used 28 vCPU-minutes."]}}